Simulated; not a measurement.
{"film": "amorphous InGaZnO₄ (cooled at 3 K/ps)", "defect": "an added H₂ molecule", "series": "H₂ molecules in amorphous InGaZnO₄ (cooled at 3 K/ps), from site to site", "method": "Plane-wave PAW DFT in our DFT code, at the one k-point (¼, ¼, ¼) and at the film's own fixed lattice. r²SCAN found the structures, with the middle of a smooth cutoff at 330 eV in the searches and then at 540 eV. HSE06, DD-PBE0 and HISS are single points at those structures, at 510 eV. DD-PBE0 has 1/ε∞ = 0.275 of exact exchange, by the film's calculated ε∞, and HISS is a double range-separated hybrid. An even number of electrons was relaxed without spin, and then tested for a lower magnetic state in r²SCAN, but in the hybrids only at saddles with a narrow gap. \"HSE06, relaxed\" is no single point, but has each structure converged again in HSE06. At each charge DFT relaxed starting structures about the site, and for a full shell that stayed there a learned potential proposed more. The lowest form at the site was taken, which needn't be the lowest in the cell. Where hops were searched, it then settled, step by step, into any lower minimum that it reaches with its electrons kept, either over less than 0.2 eV or, if that minimum is no hop away, by a way no higher than its lowest hop. Values are for the settled form unless they say otherwise. Only intact H₂ was searched, and a split pair may lie lower. Its turning is treated as a harmonic vibration, which is crude in a wide void. A formation energy has the Fermi level at the conduction edge, counts O from ½O₂ and H from ½H₂ at rest, and has Kumagai and Oba's correction for a charge's images. A level (q/q′) is the Fermi level at which those charges tie. Levels are counted from the same method's conduction edge in the perfect cell, with its atoms at rest, so a negative one is in the gap and a positive one in the band. That edge is at Γ, from a 2×2×2 mesh. Electrons that spread over more than a quarter of the atoms are the band's, and give no value. Atoms' shares and charges, lengths and harmonic wavenumbers are r²SCAN's. A free energy adds the ideal gas and three modes for each atom that comes or goes, and no other change in the film's vibrations or edges. To see whether the glass itself had relaxed, each full shell's form was undone, with any missing O put back in the best of up to 25 holes. A form one hop away wasn't, and may include such a gain. It's the end of one of the lowest few hops, and others may end lower. In, Ga and Zn count as bonded to O within 2.65, 2.35 and 2.5 Å, and to H within 2.45, 2.2 and 2.25. A bond to O is broken or made if it passes that by 0.15 Å on both sides. Coordinates are in Å from the O, the vacant site, the H or the middle of two H.", "film's_making": "The film is modelled by 8 cubic, periodic and stoichiometric cells of 168 atoms, with no surface and no hydrogen of their own. A learned potential cooled each from a melt, at 3 K/ps from 1,900 to 700 K, at no pressure. r²SCAN relaxed the cells to zero pressure, though a cube keeps a shear stress of about 1 GPa, and aged them: it put a vacancy (neutral, and +2) or a proton at each O, or a hydride beside each metal atom, relaxed, undid that and relaxed again, and kept any form that was over 0.04 eV lower with no O–O or metal–metal bond. A wider search can still find lower ones. A sputtered or ALD film isn't made so, and its structure may differ.", "known_errors": "At 34 sites r²SCAN's search was repeated with twice the effort and another seed. Of their 60 forms, 49 kept their energy within 0.05 eV. Seven came out lower, by up to 0.4 eV (about 30% of r²SCAN's gap), and four higher, by up to 0.75. Forms in five compositions were relaxed again in cells eight times as large, in r²SCAN at the lower cutoff and with no new search. Some bare vacancies then gave their electrons to the band, and fell by 0.4 to 1.5 eV (30% of r²SCAN's gap or more), so the small cell can hold forms that a film wouldn't. They were all three neutral ones whose filled level lay within 0.3 eV of the conduction edge, three of 13 from there to 0.7, and seven of nine at +1 within 0.6, but none of 13 deeper forms. With electrons kept at the defect, 39 levels moved by 0.05 eV (root mean square; 4% of that gap), and 81 formation energies by 0.06, but 20 others, in which more than five atoms move over 0.5 Å, by 0.18 (15%). At the same structures, 16 r²SCAN levels differed in VASP by 0.04 eV, and 40 formation energies by 0.07 (root mean squares; 3 and 5% of the gap). From each method's conduction edge, 29 levels lay on average 0.57 eV higher in r²SCAN than in the RPA with G₀W₀'s edge, and 0.40 higher in HSE06 (19 and 14% of G₀W₀'s gap). DD-PBE0's and HISS's differed from the RPA's by 2 and 5% of it (root mean squares), though their gaps are 17% wider.", "lab_check": "We found no measured energy of H₂ in such a film, so that is unchecked. In crystalline ZnO, r²SCAN's harmonic H–H stretch was 1.4% under the one that measured lines imply.", "cell": {"atoms": "In24 Ga24 Zn24 O96", "side_Å": 12.86, "film's_density_g/cm³": 5.88}, "site": "cell 1, site 96, an O that was chosen beside its cell's widest void", "cell's_gap_eV": {"r²SCAN": 1.43, "HSE06": 2.54, "DD-PBE0": 3.48, "HISS": 3.46, "HSE06, relaxed": 2.58}, "charges": [{"charge": "0", "starting_structures": "33, of which 5 went to another place or bonding", "hydrogen_is": "H₂", "hydrogen": [{"nearest_O_Å": 2.321, "other_H_Å": 0.752, "Bader_charge_e": 0.01}, {"nearest_O_Å": 2.167, "other_H_Å": 0.752, "Bader_charge_e": -0.03}], "from_the_chosen_site_Å": 2.38, "film's_change": {"furthest_move": "O by 0.19 Å"}, "atoms_within_3.5_Å_xyz": "H -0.05 -0.05 -0.37; H 0.05 0.05 0.37; O 0.27 0.79 2.40; O 1.81 0.34 -1.76; O -1.85 -0.72 -1.66; In 2.68 0.07 0.15; O -0.70 -1.93 1.74; In 0.08 -2.71 -0.04; Zn -1.44 -0.16 2.33; O -2.60 0.80 1.04; Zn 0.48 2.56 1.60; O 2.08 -2.18 0.54; O 2.16 2.09 0.69; Zn -1.86 1.03 -2.40; O 0.52 -2.44 -2.16", "H's_wavenumbers_cm⁻¹": [4206, 679, 637, 458, 302, 264], "formation_energy_eV": {"r²SCAN": 0.23, "HSE06": 0.32, "DD-PBE0": 0.3, "HISS": 0.21, "HSE06, relaxed": 0.32}, "to_add_for_a_free_energy_eV": {"for its H, against 0.05 bar of H₂": {"100 °C": 0.61, "250 °C": 0.82, "400 °C": 1.02}}}], "note_on_the_runs": "A run of rough relaxations has up to four, with the time of all and the steps of the longest.", "run_times": ["rough r²SCAN relaxations of a search, in our DFT code, 11 runs (168 to 170 atoms): 59 to 387 s each on 8 vCPUs (AMD EPYC).", "relaxations with a learned potential, and not DFT (170 atoms): 4 s on one shared H100.", "r²SCAN relaxation and single point, in our DFT code, 2 runs (168 to 170 atoms): 222 to 240 s each on 8 vCPUs (AMD EPYC).", "single points in HSE06, DD-PBE0, HISS, with the search for lower states, in our DFT code, 2 runs (168 to 170 atoms): 38 to 66 s each on one H200.", "HSE06 relaxation and single point, in our DFT code, 2 runs (168 to 170 atoms): 23 s each on one H200.", "r²SCAN force constants by finite differences, in our DFT code (170 atoms): 384 s on 8 vCPUs (AMD EPYC).", "the molecule H₂ in each method, in our DFT code (2 atoms): 149 s on 8 vCPUs (AMD EPYC).", "single points in r²SCAN, HSE06, DD-PBE0, HISS, with the search for lower states, in our DFT code (168 atoms): 127 s on one H200.", "single points in HSE06, with the search for lower states, in our DFT code (168 atoms): 34 s on one H200."]}